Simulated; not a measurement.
{"formula": "Pb5I2F8", "space_group": "R3m", "property": "piezoelectric response", "method": {"name": "r²SCAN+rVV10, from the Berry phases and stresses of strained cells, the Born charges and the vibrations at Γ, at 0 K, with the response to a field in r²SCAN", "program": "dft", "known_error": "In our tests of r²SCAN on three crystals like wurtzite, d₃₃ was 2 to 20% from the measured one, and a soft crystal's coefficients, or those whose electrons' and atoms' parts largely cancel, can be much further off."}, "notes": ["The values leave out spin–orbit coupling.", "The remaining notes are on the crystal's structure and ground state.", "Without spin–orbit coupling, the gap in r²SCAN+rVV10 of a halide of Tl or Pb is typically about 10% too narrow.", "With spin–orbit coupling a gap in r²SCAN+rVV10 is usually too narrow, so it needn't be nearer the real one than the gap without."], "caution": "The crystal's structure or ground state is in some doubt; see the notes after the results.", "structure": {"cell": {"a": 4.266, "c": 56.711}, "sites": [["Pb", "3a", 0, 0, 0], ["Pb", "3a", 0, 0, 0.0868], ["Pb", "3a", 0, 0, 0.2721], ["Pb", "3a", 0, 0, 0.4694], ["Pb", "3a", 0, 0, 0.5562], ["I", "3a", 0, 0, 0.7072], ["I", "3a", 0, 0, 0.8431], ["F", "3a", 0, 0, 0.1287], ["F", "3a", 0, 0, 0.2283], ["F", "3a", 0, 0, 0.3233], ["F", "3a", 0, 0, 0.4242], ["F", "3a", 0, 0, 0.5985], ["F", "3a", 0, 0, 0.7753], ["F", "3a", 0, 0, 0.9096], ["F", "3a", 0, 0, 0.9601]], "relaxed_in": "r²SCAN+rVV10", "starting_structure": "a calculated one from the Materials Project"}, "values": {"largest_longitudinal_e_C_per_m2": null, "largest_longitudinal_d_pC_per_N": null, "largest_shear_d_pC_per_N": null, "size_of_hydrostatic_d_pC_per_N": null, "largest_longitudinal_g_mV_m_per_N": null, "largest_thickness_coupling_k2_percent": null, "largest_shear_thickness_coupling_k2_percent": null, "largest_clamped_film_e31f_C_per_m2": null, "largest_harvesting_figure_GPa": null, "e_C_per_m2": null, "d_pC_per_N": null}, "ground_state": {"method": "r²SCAN+rVV10", "program": "dft", "energy_above_hull_meV_per_atom": 48, "magnetic_order": "none"}, "notes_on_the_results": {"notes": ["No reliable coefficients were found. A vibration at Γ is imaginary, at 32i cm⁻¹, so in r²SCAN+rVV10 the crystal would distort, unless zero-point motion or heat holds it. The response to a strain is given only at a minimum. That vibration's kinetic energy is 57% F and 39% Pb. Moving the atoms along the vibration at 32i cm⁻¹ would lower the space group to Cm, or further, depending on how its components are combined.", "The remaining notes are on the crystal's structure and ground state.", "The crystal's strongest bonds, judged by their lengths, formed layers before its relaxation, and now form a three-dimensional network."]}, "run_times": {"this_property": ["r²SCAN+rVV10 finite-difference Γ-point phonons with their ground state (15 atoms, 49 k-points): 86 s on 16 vCPUs (AMD EPYC).", "r²SCAN DFPT permittivity and Born charges with their ground state (15 atoms, 49 k-points, further k-points of its own for the field's response): 31 s on 16 vCPUs (AMD EPYC).", "Together these used 31 vCPU-minutes."]}}